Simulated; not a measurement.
{"series": "Loss of OMe2 from Ti(OMe2)Z4 as a neutral molecule, in the gas", "what_changes": "the ligand Z, which stays", "about": "These values are gathered from the members' own records, and the series may have further members that aren't given here. A pair of members is compared in the methods that have both. The methods disagree on it if two put it in opposite orders, each by more than any stated margin, and it's otherwise too close to tell if one is within that margin. Signs are counted likewise. A percentage is null where the mean size is within the margin. Agreement between methods doesn't show that they're right.", "quantities": [{"quantity": "the reaction's enthalpy at 298 K, in kJ/mol", "methods_and_checks": ["Single points, in Gaussian bases, on PBE0-D3(BJ) structures, with shared vibrational and spin–orbit terms. CCSD(T) is in a triple-zeta basis, with MP2's correction to quadruple zeta. A member may never have been made. The check that follows covers only the members that are marked as within it. On 25 measured binding enthalpies of neutral ligands (mostly CO on transition metals, and amines and ethers on group 13), ωB97M-V is off by a mean of 13 kJ/mol (12%), and misses the marks that were set beforehand."], "members": [{"member": "TiF4(OMe2) (Z = F)", "ωB97M-V": 61.5, "PBE0-D3(BJ)": 54.0, "r²SCAN-D4": 61.4, "ωB97M(2)": 63.7, "CCSD(T)": 71.0}, {"member": "TiCl4(OMe2) (Z = Cl)", "ωB97M-V": 39.2, "PBE0-D3(BJ)": 34.1, "r²SCAN-D4": 35.8, "ωB97M(2)": 41.3, "CCSD(T)": 43.7}, {"member": "Ti(NMe2)4(OMe2) (Z = NMe2, dimethylamido)", "note": "In the lowest form found, OMe2 is only loosely held, over 1.3 times the sum of the covalent radii from the centre.", "ωB97M-V": 14.4, "PBE0-D3(BJ)": 13.6, "r²SCAN-D4": 12.6, "ωB97M(2)": 12.9, "CCSD(T)": 15.3}, {"member": "Ti(OMe)4(OMe2) (Z = OMe, methoxo)", "ωB97M-V": 38.7, "PBE0-D3(BJ)": 29.2, "r²SCAN-D4": 37.3, "ωB97M(2)": 40.3, "CCSD(T)": 46.1}], "agreement": {"margin": 4.0, "all methods": {"on_each_member's_sign": {"agree": 4, "disagree": 0}, "on_each_pair's_order": {"agree": 5, "disagree": 0, "too_close_to_tell": 1}}, "PBE0-D3(BJ) against ωB97M-V": {"on_each_member's_sign": {"agree": 4, "disagree": 0}, "on_each_pair's_order": {"agree": 5, "disagree": 0, "too_close_to_tell": 1}, "mean_difference": -5.73, "mean_absolute_difference_as_percent_of_the_mean_size": 14.9, "mean_absolute_difference_in_changes_between_members_as_percent_of_their_mean_size": 20.1}, "r²SCAN-D4 against ωB97M-V": {"on_each_member's_sign": {"agree": 4, "disagree": 0}, "on_each_pair's_order": {"agree": 5, "disagree": 0, "too_close_to_tell": 1}, "mean_difference": -1.68, "mean_absolute_difference_as_percent_of_the_mean_size": 4.4, "mean_absolute_difference_in_changes_between_members_as_percent_of_their_mean_size": 7.3}, "ωB97M(2) against ωB97M-V": {"on_each_member's_sign": {"agree": 4, "disagree": 0}, "on_each_pair's_order": {"agree": 5, "disagree": 0, "too_close_to_tell": 1}, "mean_difference": 1.1, "mean_absolute_difference_as_percent_of_the_mean_size": 4.8, "mean_absolute_difference_in_changes_between_members_as_percent_of_their_mean_size": 8.2}, "CCSD(T) against ωB97M-V": {"on_each_member's_sign": {"agree": 4, "disagree": 0}, "on_each_pair's_order": {"agree": 5, "disagree": 0, "too_close_to_tell": 1}, "mean_difference": 5.57, "mean_absolute_difference_as_percent_of_the_mean_size": 14.5, "mean_absolute_difference_in_changes_between_members_as_percent_of_their_mean_size": 20.2}}}, {"quantity": "the length of the bond that breaks, in Å", "methods_and_checks": ["Relaxed in PBE0-D3(BJ), in the DFT code. On 33 measured gas-phase bond lengths, PBE0-D3(BJ) is off by a mean of 0.009 Å (0.5%), and passes the marks that were set beforehand."], "members": [{"member": "TiF4(OMe2) (Z = F)", "PBE0-D3(BJ)": 2.263}, {"member": "TiCl4(OMe2) (Z = Cl)", "PBE0-D3(BJ)": 2.309}, {"member": "Ti(OMe)4(OMe2) (Z = OMe, methoxo)", "PBE0-D3(BJ)": 2.376}]}]}